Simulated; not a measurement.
{"formula": "Hg2CdTe2Se", "space_group": "Cmc2_1", "property": "point defect", "of": {"defect": "Se vacancy"}, "method": {"name": "HSE06 supercell at one k-point, with the atoms held where r²SCAN+rVV10 left them after a search in PBEsol, and corrected for its size", "program": "VASP 6.6.1, with our DFT code for the band gap and the permittivities, and pydefect 0.10.1 for the correction", "known_error": "Seven anion vacancies' levels were 0.5 eV from measured ones on average; those tests had no host whose gap r²SCAN closes."}, "notes": ["A shallow level's depth isn't the hybrid's own, since the model takes its mass and permittivity from the study in r²SCAN."], "caution": "Some of these results are doubtful; see the notes after them.", "values": {"host_band_gap_eV": 0.48, "stable_charges": [2, 1, 0], "further_charges_may_be_stable": true, "transition_levels": [{"charges": "+2/+1", "above_valence_band_eV": 0.47, "below_conduction_band_eV": 0.01, "kind": "shallow donor"}, {"charges": "+1/0", "above_valence_band_eV": 0.48, "below_conduction_band_eV": 0.0, "kind": "shallow donor"}]}, "structure": {"cell": {"a": 13.534, "b": 7.8, "c": 7.412}, "sites": [["Hg", "8b", 0.162, 0.1741, 0], ["Cd", "4a", 0, 0.3512, 0.4734], ["Te", "8b", 0.1625, 0.1696, 0.6183], ["Se", "4a", 0, 0.3384, 0.1166]], "relaxed_in": "r²SCAN+rVV10", "starting_structure": "a calculated one from the Alexandria database"}, "ground_state": {"method": "r²SCAN+rVV10", "program": "our DFT code", "energy_above_hull_meV_per_atom": 36, "magnetic_order": "none"}, "notes_on_the_results": {"notes": ["Charges from +2 to 0 were calculated, in a supercell of 48 atoms whose images lie 10.8 Å apart. There, at one mean-value k-point, away from Γ, VASP relaxed eight defect structures with PBEsol, and then, with r²SCAN+rVV10, the best at each charge that the defect held. A relaxation stops, often at its first step in the second functional, once it is predicted to gain under 4 meV more in the first or 8 meV in the second, and that gain is counted. One that runs out of steps may have up to 50 meV left. The size correction (after Kumagai and Oba) uses a static permittivity taken as 14.9 to 16.5 by axis. In our DFT code's perturbation theory with r²SCAN a polar vibration is too near zero in frequency to fix the permittivity, and that vibration is taken as real and very soft. That functional gives this crystal a direct gap of only 0.08 eV, so the permittivity is a rough one, from a coarse k-mesh that avoids the points of high symmetry.", "VASP then ran HSE06 on two of the defect's structures and on the perfect cell, with the atoms held. Those are the states that were stable in r²SCAN or might become so, and the hybrid hasn't tested any other charge. The valence-band top is the perfect cell's highest level, moved by r²SCAN's step from its k-point to the true top, and the gap of 0.5 eV is HSE06's by our DFT code. Spin–orbit coupling is left out, and may narrow that gap by up to a few tenths of an eV.", "As the Fermi level rises through the gap, the defect's charge goes from +2 to +1, then 0. (+2/+1) is shallow: no deeper state of its electron was found, and a hydrogen-like model with a calculated band mass of 0.052 free-electron masses binds it by roughly 0.012 eV. (+1/0) is shallow: no deeper state of its electron was found, and a hydrogen-like model with a calculated band mass of 0.052 free-electron masses binds it by under 0.01 eV. No negative state was found to be stable in the gap.", "Counting from the valence-band top, the study from r²SCAN+rVV10's energies, in the same gap, has (+2/0) at 0.18 eV.", "At a charge of +2, its 2 nearest Cd (at first 2.65 Å away) move about 0.7 Å outwards, and its 2 nearest Hg (at first 2.68 Å away) move about 0.65 Å outwards.", "No run was made at a negative charge, since the search stops where PBEsol shows no level of the defect's own for more electrons, so such a state isn't ruled out.", "With so narrow a gap in r²SCAN the bands are far from parabolic, so the band mass is rough, and so is a shallow level's depth.", "In r²SCAN+rVV10 the crystal's bands meet or nearly do, so its step to the valence-band top is rough.", "The remaining notes are on the crystal's structure and ground state.", "The ground state's bands, in r²SCAN+rVV10, touch or overlap only slightly, and that functional can close a real gap."]}, "run_times": {"this_property": ["Our DFT code, r²SCAN single point (12 atoms, 3×3×3 k-mesh): 14 s on 4 vCPUs (AMD EPYC).", "Our DFT code, r²SCAN single point (12 atoms, 240 k-points): 23 s on 16 vCPUs (AMD EPYC).", "Our DFT code, r²SCAN single point with band energies (12 atoms, 120 k-points, bands at 122 k-points): 32 s on 16 vCPUs (AMD EPYC).", "Our DFT code, r²SCAN single point with band energies, 3 runs (12 atoms, bands at 4 k-points): from 28 s (60 k-points) to 39 s (120 k-points) on 4 vCPUs (AMD EPYC), summing to 1.8 min.", "Our DFT code, HSE06 single point (12 atoms, 36 k-points): 2.7 min on 16 vCPUs (AMD EPYC).", "Our DFT code, HSE06 single point with band energies (12 atoms, 36 k-points, bands at 4 k-points): 3.5 min on 16 vCPUs (AMD EPYC).", "Our DFT code, r²SCAN DFPT permittivity and Born charges with their ground state (12 atoms, 3×3×3 k-mesh): 5.9 min on 16 vCPUs (AMD EPYC).", "Our DFT code, r²SCAN DFPT Γ-point phonons with their ground state (12 atoms, 3×3×3 k-mesh): 42 min on 16 vCPUs (AMD EPYC).", "pydefect, finite-size charge corrections, 7 runs: 2 to 3 s each on 4 vCPUs, summing to 16 s.", "Its runs, timed or not, include those on the perfect crystal, and the semilocal search for the defect's structures."]}}